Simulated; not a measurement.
{"formula": "Tb3WO6(BO3)", "space_group": "P6_3", "property": "second-order optical susceptibility", "method": {"name": "r²SCAN perturbation theory to third order, for the electrons at low frequency with the ions held", "program": "Our DFT code, with our own scripts for the figures over directions", "known_error": "In our tests on 17 crystals with gaps over 1.5 eV in r²SCAN, a main entry was typically 15% from the one measured with infrared light and at worst 3 times it, in NaNO₂, and small entries were far rougher."}, "notes": ["The response has local fields but no excitons, and keeps r²SCAN's own gap, which is about 3.8 eV on its k-mesh, though a mesh can miss the band edges.", "d is half of χ⁽²⁾, in Voigt's notation with x along a and z along c. Symmetry, and Kleinman's at low frequency, gives the entries that aren't listed, and all change sign in the inverted crystal.", "A powder's d is Kurtz and Perry's root mean square over orientations, which ignores phase matching. The largest d is a size, without its sign.", "The tests that give the known error had no compound of Tb.", "The values leave out spin–orbit coupling.", "The remaining notes are on the crystal's structure and ground state.", "Tb is calculated as trivalent, with its 4f electrons held in the core, so their moment and levels are left out. Its PAW file is pslibrary's, regenerated with an added f projector that was set by agreement with VASP.", "Tb's filled 4f level can really lie above the anions' bands, and narrow the gap greatly.", "The gap in r²SCAN is usually too narrow, unless a real 4f level lies inside it.", "The ground state's values with spin–orbit coupling are our DFT code's without it, plus the changes that VASP finds in r²SCAN, since our DFT code can't add it with our PAW files that hold 4f electrons in the core."], "values": {"powder_d_pm_per_V": 0.44, "largest_d_with_pump_and_harmonic_polarised_alike_pm_per_V": 1.07, "light_polarised_for_that_d": "along c", "d_pm_per_V": {"d33": -1.07, "d31": 0.21}, "refractive_indices_for_light_polarised": {"across c": 2.023, "along c": 2.05}, "miller_ratio_pm_per_V": 0.014}, "structure": {"cell": {"a": 8.478, "c": 5.363}, "sites": [["Tb", "6c", 0.0833, 0.358, 0], ["W", "2b", "1/3", "2/3", 0.458], ["B", "2a", 0, 0, 0.3368], ["O", "6c", 0.0523, 0.181, 0.3462], ["O", "6c", 0.1337, 0.619, 0.2245], ["O", "6c", 0.1977, 0.7315, 0.6653]], "relaxed_in": "r²SCAN", "starting_structure": "a calculated one from the Materials Project"}, "ground_state": {"method": "r²SCAN", "program": "our DFT code", "energy_above_hull_meV_per_atom": 3, "magnetic_order_without_4f_moments": "none"}, "notes_on_the_results": {"notes": ["Miller's ratio is the powder's d over the cube of the mean linear susceptibility. The run bounds its own numerical error at 0.01 pm/V in an entry of d."]}, "run_times": {"this_property": ["Our DFT code, r²SCAN DFPT Raman tensors and χ⁽²⁾ with their ground state (28 atoms, 12 k-points, 96-point k-mesh for the field's response in a reduced basis): 16 min on 16 vCPUs (AMD EPYC)."]}}